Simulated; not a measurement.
{"formula": "Ba3MgRuIrO9", "space_group": "P-3m1", "property": "core-level shift in X-ray photoemission", "of": {"line": "Mg 2p", "reference": "magnesium, in space group 194"}, "method": {"name": "r²SCAN without spin–orbit coupling, with a core electron taken out of one atom in a supercell of 180 atoms, and the valence electrons relaxed (ΔSCF). Our own script subtracts the reference crystal's result", "program": "VASP 6.6.1, with our DFT code and pydefect 0.10.1 for a charged supercell's images", "known_error": "Our only tests on magnets were ten lines of Fe, Co, Ni, NiO, Co₃Sn₂S₂, CuBi₂O₄ and VN (to which r²SCAN gives moments), of which divalent Cu's lay 1.5 eV below the measured one, and the others from 0.7 below to 0.4 above, while in ionic oxides without moments most lines were about 1 eV too high."}, "notes": ["The hole leaves the supercell charged. The screening part includes a correction of +0.09 eV for its periodic images, with the electrons' permittivity of 8.4 to 38.8 that our DFT code gives in PBEsol+U.", "Where Mg is bonded to oxygen or fluorine, as here, its line is less sure than usual. In our tests on oxides, a second code's shifts differed from VASP's by 0.3 to 0.5 eV.", "Counted from the valence band's top, as the known error's measurements of such crystals are too, a shift tells as much of that top as of the atom's charge. Counted from the Fermi level, as most spectra are, the line would lie higher by up to that top's real distance from the conduction band. The top is r²SCAN's, whose error differs between kinds of state, so a small shift between two crystals with unlike tops may be the functional's.", "The sites of Mg are numbered as the structure lists them, and a value without a site is the mean over its atoms.", "A positive shift is a higher binding energy than the reference's. The initial-state part is from the level's depth in the ground state, and the screening part is positive where the hole is screened less well than in the reference. Satellites, vibrations and surfaces are left out.", "The level's depth is from the crystal's own cell, and the screening part from two runs of the supercell with the same settings, with the hole and without. There the hole's atom is a species of its own, and the others may have softer PAW files.", "The reference was calculated at its measured structure.", "The remaining notes are on the crystal's structure and ground state.", "With spin–orbit coupling a gap in r²SCAN is usually too narrow, so it needn't be nearer the real one than the gap without.", "The magnetic orders were compared without spin–orbit coupling, which is strong on Ru and Ir, and can change which is lowest.", "r²SCAN can choose the wrong magnetic order, or give one to a crystal that really has none."], "caution": "The crystal's structure or ground state is in some doubt; see the notes after the results.", "structure": {"cell": {"a": 5.773, "c": 14.212}, "sites": [["Ba", "2c", 0, 0, 0.2488], ["Ba", "2d", "1/3", "2/3", 0.0883], ["Ba", "2d", "1/3", "2/3", 0.41], ["Mg", "1a", 0, 0, 0], ["Mg", "1b", 0, 0, 0.5], ["Ru", "2d", "1/3", "2/3", 0.6531], ["Ir", "2d", "1/3", "2/3", 0.8448], ["O", "6i", 0.1717, 0.8283, 0.583], ["O", "6i", 0.1709, 0.8291, 0.9181], ["O", "6i", 0.484, 0.516, 0.7498]], "relaxed_in": "r²SCAN", "starting_structure": "a calculated one from the Materials Project"}, "values": {"binding_energy_from_the_valence_band_top_eV": 49.09, "binding_energy_shift_eV": -0.41, "initial_state_part_eV": -2.05, "screening_part_eV": 1.64, "binding_energy_from_the_valence_band_top_by_site_eV": {"Mg1": 49.0, "Mg2": 49.18}, "binding_energy_shift_by_site_eV": {"Mg1": -0.5, "Mg2": -0.32}, "initial_state_part_by_site_eV": {"Mg1": -2.13, "Mg2": -1.96}, "screening_part_by_site_eV": {"Mg1": 1.64, "Mg2": 1.64}, "counted_from": "the valence band's top", "reference_counted_from": "the Fermi level"}, "ground_state": {"method": "r²SCAN", "program": "our DFT code", "energy_above_hull_meV_per_atom": 3, "magnetic_order": "antiferromagnetic"}, "notes_on_the_results": {"notes": ["The spins were started in the crystal's antiferromagnetic order. The reference, magnesium, is calculated with no moments allowed, so any shift includes what the moments themselves do.", "The remaining notes are on the crystal's structure and ground state.", "In its magnetic order, a distortion strains the crystal by up to 0.4% and shifts atoms by up to 0.02 Å, which is averaged out in the structure that is given.", "Without a U, the gap in r²SCAN of a compound with moments on an open d shell can be several times too narrow."]}, "run_times": {"this_property": ["Our DFT code, PBEsol+U DFPT permittivity and Born charges with their ground state (60 atoms, 36 k-points, further k-points of its own for the field's response, spin-polarised): 15 min on 16 vCPUs (AMD EPYC).", "pydefect, image-charge correction: 2 s on 4 vCPUs (AMD EPYC).", "Its runs, timed or not, include those on its reference."]}}